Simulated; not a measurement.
{"formula": "AsTeAt", "space_group": "P3m1", "property": "relaxed structure and formation energy", "method": {"name": "r²SCAN+rVV10", "program": "our DFT code", "known_error": "On layered crystals in our tests, it missed measured formation enthalpies by 0.08 eV per atom and volumes by 1.9% on average."}, "notes": ["A learned potential took the relaxation's first steps, and DFT finished it. No distortion of lower symmetry was looked for, except any that an order of spins or orbitals brings, so the crystal may be unstable against one.", "The values with spin–orbit coupling rest on a further run, with no atom moved. All the others leave it out. In our tests on six compounds, our DFT code and VASP differed by 0.01 eV per atom on average in the coupling's effect on the formation energy.", "The hull is built from a list of measured and predicted phases of these elements, in the same method. Most of those were relaxed by a learned potential and then loosely by DFT, which in a few left the potential's cell as it was.", "Nearly all the compounds of At from which the hull is built are copies of like elements' compounds, so a missing competing phase is likelier than usual.", "Spin–orbit coupling, left out unless a result names it, is strong in At. In our r²SCAN tests it raised four astatides' formation energies by 0.2 eV per At atom, lowered KAtF₄'s by as much, and narrowed the astatides' gaps by up to 0.9 eV.", "Astatine has no stable isotope, so this crystal is radioactive.", "Its two gaps alone don't show whether spin–orbit coupling has inverted the bands.", "Without spin–orbit coupling, a narrow gap in r²SCAN+rVV10 of a compound of Sb, Te, Hg or Tl can be too wide as well as too narrow.", "With spin–orbit coupling a gap in r²SCAN+rVV10 is usually too narrow, unless the bands are inverted, so it needn't be nearer the real one than the gap without."], "structure": {"cell": {"a": 4.092, "c": 6.821}, "sites": [["As", "1a", 0, 0, 0], ["Te", "1b", "1/3", "2/3", 0.2228], ["At", "1c", "2/3", "1/3", 0.7037]], "relaxed_in": "r²SCAN+rVV10", "before_relaxation": {"source": "a guess, made by putting other elements into another crystal's structure, with its cell estimated from like compounds, by learned potentials and a fit to DFT's volumes", "space_group": "P3m1", "cell": {"a": 4.058, "c": 7.146}, "sites": [["As", "1a", 0, 0, 0], ["Te", "1b", "1/3", "2/3", 0.2134], ["At", "1c", "2/3", "1/3", 0.7135]]}}, "values": {"formation_energy_eV_per_atom": -0.057, "energy_above_hull_meV_per_atom": 9, "band_gap_eV": 0.97, "gap_is_direct": false, "least_direct_gap_eV": 1.05, "density_g_per_cm3": 6.93, "volume_Å3_per_atom": 32.96, "magnetic_order": "none", "formation_energy_with_spin_orbit_eV_per_atom": -0.038, "band_gap_with_spin_orbit_eV": 0.38, "least_direct_gap_with_spin_orbit_eV": 0.56, "dimensions_of_bonding": 2, "is_polar": true, "nearest_neighbours_Å": {"As–Te": 2.81, "As–At": 3.11}, "neighbours": {"As": "3 Te at 2.81 Å and 3 At at 3.11 Å", "Te": "3 As at 2.81 Å", "At": "3 As at 3.11 Å"}, "lowest_mixture_of_other_formulas": [{"formula": "As2Te3", "space_group": "C2/m", "share_of_atoms": 0.556, "formation_energy_eV_per_atom": -0.007, "structure_is_from": "the Materials Project"}, {"formula": "AsAt3", "space_group": "R-3", "share_of_atoms": 0.444, "formation_energy_eV_per_atom": -0.074, "structure_is_by_analogy": true}], "energy_above_that_mixture_meV_per_atom": -20}, "notes_on_the_results": {"notes": ["Through its 3 As, Te shares edges with 3 At, and corners with 6 Te (Te–As–Te 93°) and 3 At. Through its 3 As, At shares edges with 3 Te, and corners with 3 Te and 6 At (At–As–At 82°).", "The strongest bonds, judged by their lengths, form layers, and the shortest contact between those is Te–At at 4.04 Å.", "The formation energy is relative to grey As, trigonal Te and solid At₂ (a calculated form, as the solid has never been made).", "The crystal lies 9 meV per atom above another structure of this formula, one built by analogy with a form of AsSeI, in space group P2_1/m. That structure has a formation energy of −0.066 eV per atom and 34.0 Å³ per atom, and is listed with 6 atoms in its primitive cell. On its own mesh of k-points, that structure's gap is 0.9 eV in r²SCAN+rVV10 (a full calculation, which looks between those k-points, may find it up to 1 eV narrower, or closed).", "The relaxed crystal is itself among the listed phases, one built by analogy with a form of BiTeI.", "No moments survive from a start with parallel spins.", "The band gap is indirect, from a point near k = (0.13, 0, 0.29) to A. The least direct gap lies at a point near k = (0.16, 0, 0.2). Here k is in the reciprocal axes of the conventional cell."]}, "run_times": {"relaxation_and_ground_state": ["The learned potential PET-MAD, first guess at the structure, which DFT may not use (3 atoms): 17 s on 4 vCPUs (AMD EPYC).", "Our DFT code, r²SCAN+rVV10 single point, 2 runs (3 atoms, 144 k-points): 9 s and 14 s (spin-polarised) on 4 vCPUs.", "Our DFT code, r²SCAN+rVV10 relaxation, 3 runs (3 atoms): from 68 s (240 k-points, 13 steps) to 2.6 min (450 k-points, 10 steps) on 4 vCPUs, summing to 5.2 min.", "Our DFT code, r²SCAN+rVV10 single point with band energies, 4 runs (3 atoms, 288 k-points): from 14 s (bands at 57 k-points) to 27 s (bands at 174 k-points) on 4 vCPUs (Intel Xeon), summing to 79 s.", "Our DFT code, r²SCAN+rVV10+SOC single point with band energies (3 atoms, 144 k-points, bands at 11 k-points): 35 s on 4 vCPUs (Intel Xeon).", "Our DFT code, r²SCAN+rVV10+SOC single point with band energies (3 atoms, 144 k-points, with a search for the band edges over many further k-points): 70 s on 16 vCPUs (Intel Xeon).", "Together these used 50 vCPU-minutes."]}}